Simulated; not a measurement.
{"formula": "SiSeS", "space_group": "C2/m", "property": "electronic permittivity and Born charges", "method": {"name": "HSE06 perturbation theory, with the ions held, on the structure from r²SCAN+rVV10", "program": "dft", "known_error": "In our tests of HSE06 on 19 crystals without moments, the electronic permittivity was typically 2% from the measured one, and at worst 35% too low."}, "notes": ["The indices and the reflectance, at normal incidence, hold well below the gap and above the vibrations, and the polarisability is by Clausius and Mossotti's relation. A single permittivity is a mean over directions, and the single index and the reflectance follow from the mean electronic permittivity. The principal indices are listed lowest first, and the birefringence is their spread.", "Tensors have x along a and y in the plane of a and b, and a Born tensor is that of the atom at its site's listed position, with a row for each direction of the field.", "The structure's stability wasn't tested in HSE06.", "The remaining notes are on the crystal's structure and ground state.", "The gap in r²SCAN+rVV10 is typically 20 to 30% too narrow, by our tests."], "values": {"electronic_permittivity": 4.25, "refractive_index": 2.06, "principal_refractive_indices": [1.855, 2.008, 2.295], "birefringence": 0.44, "reflectance_below_the_gap": 0.12, "electronic_polarisability_Å3_per_formula_unit": 9.77, "electronic_permittivity_tensor": [[3.56, 0, 0.24], [0, 5.27, 0], [0.24, 0, 3.91]], "born_charges_e": [{"site": "Si", "mean": 2.35, "tensor": [[1.31, 0, 0.12], [0, 4.21, 0], [0.08, 0, 1.52]]}, {"site": "Se", "mean": -1.04, "tensor": [[-0.29, 0, -0.26], [0, -1.82, 0], [-0.15, 0, -1.0]]}, {"site": "S", "mean": -1.31, "tensor": [[-1.02, 0, 0.14], [0, -2.39, 0], [0.07, 0, -0.52]]}]}, "structure": {"cell": {"a": 11.296, "b": 5.684, "c": 5.688, "beta": 120.38}, "sites": [["Si", "4g", 0, 0.2439, 0], ["Se", "4i", 0.3734, 0, 0.6543], ["S", "4i", 0.1137, 0, 0.9046]], "relaxed_in": "r²SCAN+rVV10", "starting_structure": "a calculated one from the Open Quantum Materials Database"}, "ground_state": {"method": "r²SCAN+rVV10", "program": "dft", "energy_above_hull_meV_per_atom": 15, "magnetic_order": "none"}, "run_times": {"this_property": ["HSE06 single point (6 atoms, 3×3×3 k-mesh): 7 s on 16 vCPUs (AMD EPYC).", "HSE06 DFPT permittivity and Born charges with their ground state (6 atoms, 3×3×3 k-mesh, 4×4×4 k-mesh for the field's response in a reduced basis, 3×3×3 k-mesh for the exact exchange in that response): 15 min on 16 vCPUs (Intel Xeon).", "Together these used 4.0 vCPU-hours."]}}